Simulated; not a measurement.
{"series": "Si between the atoms in GaAs, at each charge, as a scatterer of heat", "what_changes": "the charge", "about": "These values are gathered from the members' own records, and the series may have further members that aren't given here. A pair of members is compared in the methods that have both. The methods disagree on it if two put it in opposite orders, each by more than any stated margin, and it's otherwise too close to tell if one is within that margin. Signs are counted likewise. A percentage is null where the mean size is within the margin. Agreement between methods doesn't show that they're right.", "quantities": [{"quantity": "the thermal resistivity that 1e20 defects per cm³ add at 300 K, in m K/kW"}, {"quantity": "the fall in the conductivity, as a mean over directions, at 300 K with 1e20 defects per cm³, in per cent"}]}